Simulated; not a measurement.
{"formula": "Sr2MoO4", "space_group": "Immm", "property": "a calculation that gave no result", "of": {"calculation": "magnetocrystalline anisotropy", "settings": {"functional": "r2SCAN", "self-consistent": false}}, "method": {"name": "magnetocrystalline anisotropy, for the crystal as relaxed in r²SCAN+U (U = 2.7 eV on Mo)", "program": "dft"}, "notes": ["The remaining notes are on the crystal's structure and ground state.", "r²SCAN+U can choose the wrong magnetic order, or give one to a crystal that really has none.", "With a U, an order of the d orbitals can distort a crystal far more than it really does."], "caution": "The crystal's structure or ground state is in some doubt; see the notes after the results.", "structure": {"cell": {"a": 3.887, "b": 4.014, "c": 12.824}, "sites": [["Sr", "4i", 0, 0, 0.3517], ["Mo", "2a", 0, 0, 0], ["O", "2b", 0, 0.5, 0.5], ["O", "2d", 0.5, 0, 0.5], ["O", "4i", 0, 0, 0.1632]], "relaxed_in": "r²SCAN+U (U = 2.7 eV on Mo)", "starting_structure": "a calculated one from the Materials Project"}, "ground_state": {"method": "r²SCAN+U", "program": "dft", "energy_above_hull_meV_per_atom": 6, "magnetic_order": "antiferromagnetic", "kind_of_order_is_decided_in_this_method": false}, "notes_on_the_results": {"notes": ["The anisotropy is not settled, since the spins' response to spin–orbit coupling could not be solved.", "The remaining notes are on the crystal's structure and ground state.", "The crystal's relaxation began in space group I4/mmm with 7 atoms in the primitive cell, and didn't keep that symmetry.", "The magnetic order is undecided, since the states that were compared may fill their orbitals differently.", "Against the structure on which the magnetic orders were first compared, the lowest one's relaxation strains the crystal by up to 1.8%.", "The crystal comes out as a metal with its U, which suits insulators: a U favours moments, and an order of charges or orbitals that would open a gap can be missed."]}, "run_times": {"this_calculation": ["r²SCAN single point with force-theorem magnetic anisotropy, stopped by an error (14 atoms, 225 k-points, spin-polarised): 27 s on 16 vCPUs (AMD EPYC)."]}}